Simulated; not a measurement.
{"formula": "Tm3Pt2Ga9", "space_group": "Immm", "property": "optical response and colour of a metal", "method": {"name": "r²SCAN", "program": "our DFT code", "known_error": "In our tests on 21 metals, its reflectance near 633 nm missed the measured one by 4 percentage points in the median, but by 19 to 28 in copper, TiN and AuAl₂, and in an earlier test by 38 in VN."}, "notes": ["The spectrum is that of independent particles, without local fields or spin–orbit coupling. The free electrons' damping isn't calculated, but taken as 0.1 eV. The transitions between bands are smeared by 0.1 eV, and their lifetimes, which would smooth peaks and dips, are left out.", "A reflectance is a flat surface's at normal incidence, and the colour is that of its mirror reflection in daylight. They and ε are means over polarisations. The film is free-standing and has that mean ε, and the sunlight is AM1.5G. The sphere is far smaller than the wavelength, and a value for a range is a mean over photon energy.", "The 4f electrons of Tm are held in the core, so every transition from or to them is missing.", "The lowest plasmon is taken as the first energy at which ε₁ rises through zero with an ε₂ under 2, or under 5 if that zero is sharp. The strongest peak of energy loss can lie far higher. Over 8 eV ε₁ often grazes zero, so the plasmon can be many eV wide, and another zero could have counted. Its energy hasn't been tested against measurement.", "The remaining notes are on the crystal's structure and ground state.", "Tm is calculated as trivalent, with its 4f electrons held in the core, so their moment and levels are left out. Its PAW file is pslibrary's, regenerated with an added f projector that was set by agreement with VASP.", "The ground state's values with spin–orbit coupling are our DFT code's without it, plus the changes that VASP finds in r²SCAN, since our DFT code can't add it with our PAW files that hold 4f electrons in the core."], "values": {"unscreened_plasma_energy_of_free_electrons_eV": 4.18, "least_unscreened_plasma_energy_over_polarisations_eV": 2.84, "polarisation_of_plasmon_and_onset": "along a", "lowest_plasmon_eV": 14.99, "interband_onset_eV": null, "reflectance_percent": {"450 nm": 56, "550 nm": 57, "633 nm": 57, "650 nm": 57}, "permittivity_at_633_nm": {"ε1": 4.3, "ε2": 25}, "interband_ε2": {"0.5 eV": 34, "0.75 eV": 27, "1 eV": 32, "1.25 eV": 32, "1.5 eV": 29, "2 eV": 25, "3 eV": 18, "5 eV": 9.1}, "colour_CIELAB": {"L*": 80, "a*": 0, "b*": 0, "C*": 1}, "sunlight_absorbed_by_an_opaque_piece_percent": 42, "daylight_through_a_10_nm_film_percent": 18, "width_of_hyperbolic_range_eV": 0.03, "absorption_of_a_small_sphere_in_water_um2_per_um3": {"400 to 700 nm": 12, "700 to 1350 nm": 4.3}, "mean_interband_ε2_from_800_to_2500_nm": 30}, "structure": {"cell": {"a": 4.145, "b": 9.927, "c": 12.133}, "sites": [["Tm", "2a", 0, 0, 0], ["Tm", "4i", 0, 0, 0.3233], ["Pt", "4h", 0, 0.2252, 0.5], ["Ga", "2d", 0.5, 0, 0.5], ["Ga", "8l", 0, 0.2807, 0.1306], ["Ga", "8l", 0, 0.376, 0.332]], "relaxed_in": "r²SCAN", "starting_structure": "a calculated one from the Materials Project"}, "ground_state": {"method": "r²SCAN", "program": "our DFT code", "energy_above_hull_meV_per_atom": 21, "magnetic_order_without_4f_moments": "none"}, "notes_on_the_results": {"notes": ["The free electrons' plasma energy is 4.18 eV (4.8 along a, 4.6 along b and 2.8 along c). The plasmon is given for light polarised along a, where the crystal conducts best. That polarisation's ε₁ first rises through zero at 1.05 eV, but with an ε₂ of 24 that is too damped to count as a plasmon. The lowest zero that is sharp, or has little loss, is the plasmon at 14.99 eV.", "Up to 8 eV, the mean ε₂ of the transitions between bands has a local peak of 32 at 1.1 eV. For light polarised along a, the ε₂ of the transitions between bands is already over 1 at 0.3 eV, the lowest energy that is looked at, so no onset is given. A clear window, in which it stays under 1 just above the plasmon, is looked for only where the plasmon lies under 5 eV.", "At 633 nm, by axis, ε is 6.7 + 23i along a, −7.6 + 23i along b and 14 + 30i along c. Depending on the polarisation, it reflects 52% along a, 63% along b and 55% along c, a contrast of 10 points by the unrounded values.", "The absorption of a small sphere of it in water has no strong, clear peak between 0.5 and 5 eV, but rises to 58 μm² per μm³ by 5 eV. The sphere's plasmon needs ε₁ near −3.5 and a small ε₂.", "From 1.15 eV to 2.70 eV, ε₁ is negative for one polarisation and positive for another, and that is the widest of several such stretches. But to count as hyperbolic it has to be larger in size than ε₂ in both, and no such range is 0.05 eV wide. Within that stretch it comes nearest at 2.00 eV, where ε is 6.5 + 23i along a, −7.3 + 22i along b and 13 + 31i along c."]}, "run_times": {"this_property": ["Our DFT code, r²SCAN single point with independent-particle optics (14 atoms, 288 k-points, 99 empty bands): 70 min on 4 vCPUs (AMD EPYC)."]}}